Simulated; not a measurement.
{"formula": "La6CuIn3", "space_group": "Pnnm", "property": "electric field gradients and quadrupole couplings", "method": {"name": "r²SCAN", "program": "dft", "known_error": "In our tests on 74 crystals, 83 quadrupole couplings of various elements lay typically 10% from the measured ones, and within 25% four times in five, though small ones can be far off."}, "notes": ["The gradients are for atoms at rest. Vzz is the tensor's principal value of largest size. A coupling is the size of eQVzz/h, for the isotope's tabulated quadrupole moment Q (Stone, IAEA, INDC(NDS)-0833, 2021). A site's number counts its element's sites in the structure's order.", "Spin–orbit coupling is left out, which can move the gradients at and beside In. In our tests it moved some heavy elements' by next to nothing, and Bi's in Bi₂Se₃ by over half."], "values": {"sites": {"La1": {"Vzz_1e21_V_per_m2": -1.17, "asymmetry": 0.08, "isotope": "139La", "quadrupole_coupling_size_MHz": 5.82, "highest_NQR_line_MHz": 1.25}, "La2": {"Vzz_1e21_V_per_m2": -5.94, "asymmetry": 0.37, "isotope": "139La", "quadrupole_coupling_size_MHz": 29.6, "highest_NQR_line_MHz": 6.25}, "La3": {"Vzz_1e21_V_per_m2": -4.8, "asymmetry": 0.05, "isotope": "139La", "quadrupole_coupling_size_MHz": 23.9, "highest_NQR_line_MHz": 5.13}, "Cu": {"Vzz_1e21_V_per_m2": 13.0, "asymmetry": 0.01, "Vzz_axis": "along b (towards a neighbouring La)", "isotope": "63Cu", "quadrupole_coupling_size_MHz": 69.4, "highest_NQR_line_MHz": 34.7}, "In1": {"Vzz_1e21_V_per_m2": 10.7, "asymmetry": 0.41, "isotope": "115In", "quadrupole_coupling_size_MHz": 199, "highest_NQR_line_MHz": 32.7}, "In2": {"Vzz_1e21_V_per_m2": 5.1, "asymmetry": 0.2, "isotope": "115In", "quadrupole_coupling_size_MHz": 95.3, "highest_NQR_line_MHz": 15.8}}}, "structure": {"cell": {"a": 9.683, "b": 11.564, "c": 5.646}, "sites": [["La", "4g", -0.0007, 0.2317, 0], ["La", "4g", 0.3283, 0.9511, 0], ["La", "4g", 0.3396, 0.5578, 0], ["Cu", "2a", 0, 0, 0], ["In", "2c", 0, 0.5, 0], ["In", "4g", 0.333, 0.2547, 0]], "relaxed_in": "r²SCAN", "starting_structure": "a calculated one from the Alexandria database"}, "ground_state": {"method": "r²SCAN", "program": "dft", "energy_above_hull_meV_per_atom": 74, "magnetic_order": "none"}, "notes_on_the_results": {"notes": ["Among the atoms of Cu, Vzz lies along 2 different directions.", "By Löwdin's projections, Cu's d orbitals hold 9.63 electrons, and dxy + dx²−y² − (dxz + dyz)/2 − dz² is +0.05, with z along the axis of Vzz. These counts move charge from anions to cations, so they compare only between sites with like neighbours, and to about 0.03 electron. A positive imbalance makes Vzz more positive, but uneven p orbitals, which aren't counted, often outweigh it.", "At La1, La2, La3, In1 and In2, a coarser mesh of k-points may change the gradient by up to a quarter, or by 0.04 × 10²¹ V/m² where it is small."]}, "run_times": {"this_property": ["r²SCAN single point with electric field gradients, 2 runs (20 atoms): 33 s (144 k-points) and 87 s (320 k-points) on 16 vCPUs (Intel Xeon).", "r²SCAN single point (20 atoms, 144 k-points): 52 s on 16 vCPUs (Intel Xeon).", "Together these used 46 vCPU-minutes."]}}